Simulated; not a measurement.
{"formula": "FeGe", "space_group": "P6/mmm", "property": "relaxed structure and ground state", "method": {"name": "PBE", "program": "dft", "in_general": "The crystal is relaxed with density functional theory in a plane-wave PAW code, using PBE, a GGA functional, with spin. DFT starts from a learned potential's guess (PET-MAD or PET-OMat) where that lies near the starting structure, and from the starting structure too where the guess goes far. A few collinear magnetic orders are tried wherever a moment survives, and the relaxation keeps the starting symmetry unless such an order lowers it. All this is at 0 K, for perfectly ordered crystals, without zero-point energy, spin–orbit coupling, a Hubbard U or long-range dispersion forces."}, "structure": {"cell": {"a": 4.96, "c": 4.057}, "sites": [["Fe", "3f", 0.5, 0, 0], ["Ge", "1a", 0, 0, 0], ["Ge", "2d", "1/3", "2/3", 0.5]], "relaxed_in": "PBE", "starting_structure": "a calculated one from the Materials Project", "before_relaxation": {"space_group": "P6/mmm", "cell": {"a": 4.998, "c": 4.116}, "sites": [["Fe", "3f", 0.5, 0, 0], ["Ge", "1a", 0, 0, 0], ["Ge", "2d", "1/3", "2/3", 0.5]]}}, "values": {"volume_Å3_per_atom": 14.41, "density_g_per_cm3": 7.4, "formation_energy_eV_per_atom": -0.127, "band_gap_eV": 0.0, "magnetic_order": "antiferromagnetic", "net_spin_moment_μB_per_formula_unit": 0.0, "largest_atomic_spin_moment_μB": 1.5}, "notes_on_the_results": {"notes": ["Relaxed FeGe: space group P6/mmm, 6 atoms in the primitive cell, 14.41 Å³ per atom, 7.40 g/cm³", "Neighbours: Fe has 4 Fe at 2.48 Å and 6 Ge at 2.48 Å. Ge1 has 6 Fe at 2.48 Å. Ge2 has 6 Fe at 2.48 Å and 3 Ge at 2.86 Å.", "Formation energy: −0.127 eV per atom, from ferromagnetic bcc Fe (space group Im-3m) and Ge (space group Fd-3m).", "Magnetism: antiferromagnetic, with no net moment. Spins are parallel out to 2.48 Å, and opposed in all of the Fe–Fe pairs at 4.06 Å and in none at 4.30 Å. The spins form alternating (001) layers, 4.1 Å apart. The moments within atomic spheres, whose radii are about 0.4 of each atom's shortest bond and so grow with it, are Fe ±1.50, Ge1 ±0.08 μB.", "This is the lowest state found from 14 collinear starts. On the structure relaxed from parallel spins, rougher runs with fewer k-points give the states these energies in meV per Fe, by the share of Fe–Fe pairs that are opposed: this order (none at 2.48 Å, all at 4.05 Å and none at 4.30 Å), −10.9; parallel, 0; 1/3 at 2.48 Å, all at 4.05 Å and 2/3 at 4.30 Å, +74; 1/3 at 2.48 Å, none at 4.05 Å and 2/3 at 4.30 Å, +82. With each relaxed and with the full k-points, this state lies 12.5 meV per Fe below parallel spins. The list leaves out further states, from +113 up.", "Band gap (PBE): none, so it is a metal. The density of states at the Fermi level, averaged over about 0.1 eV, is 0.75 per eV per atom."]}, "run_times": {"this_calculation": ["PBE single point, 23 runs: from 4 s (6 atoms, 490 k-points, spin-polarised, light settings) to 29 s (12 atoms, 216 k-points, spin-polarised, light settings) on 4 vCPUs (AMD EPYC), summing to 3.3 min.", "PBE relaxation (6 atoms, 576 k-points, spin-polarised, 5 steps): 16 s on 4 vCPUs (AMD EPYC).", "PBE relaxation, 4 runs (spin-polarised): from 13 s (12 atoms, 256 k-points, 6 steps) to 24 s (12 atoms, 600 k-points, 7 steps) on 16 vCPUs, summing to 68 s.", "PBE relaxation (12 atoms, 320 k-points, spin-polarised, 4 steps): 75 s on 16 vCPUs (Intel Xeon).", "PBE single point with band energies (12 atoms, 600 k-points, bands at 125 k-points, spin-polarised): 16 s on 16 vCPUs (Intel Xeon).", "Together these used 57 vCPU-minutes."]}}